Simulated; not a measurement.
{"formula": "ScFeBC", "space_group": "P4/nmm", "property": "relaxed structure and formation energy", "method": {"name": "r²SCAN", "program": "dft", "known_error": "On magnetic metals in our tests, it missed measured formation enthalpies by 0.08 eV per atom and volumes by 2% on average. Its competing phases and elements may have used any of our builds. Put on one zero, their energies agreed within 0.13 meV per atom in nine of ten, but about one magnetic run in fifty ended in another state."}, "notes": ["A learned potential took the relaxation's first steps, and DFT finished it. No distortion of lower symmetry was looked for, except any that an order of spins or orbitals brings, so the crystal may be unstable against one.", "The hull is built from a list of measured and predicted phases of these elements, in the same method. Most of those were relaxed by a learned potential and then loosely by DFT, which in a few left the potential's cell as it was.", "In our tests the cohesive energies of 22 transition metals missed by 0.4 eV per atom on average, and a compound carries its elements' errors in proportion.", "The states at the Fermi level are averaged over about 0.1 eV.", "Our list of phases has no other structure of this formula, so none was compared.", "r²SCAN puts the magnetic metals Cr, Fe and Co too low in energy beside many of their compounds, so one that has been made can seem unstable, most of all where that element is among its competing phases. In our tests, the formation energies of CoSb, Co₂P, Zr₂Co, HfCo₂, FeGe, FeSi and Cr₃Si lay about 0.1 to 0.2 eV per atom above measured ones, but those of Pt's alloys with Cr or Fe (CrPt₃, FePt, FePt₃ and Fe₃Pt) lay about as far below.", "r²SCAN can give a metal moments that are too large, or that the real one lacks, and can choose the wrong order."], "values": {"formation_energy_eV_per_atom": -0.455, "energy_above_hull_meV_per_atom": 77, "cohesive_energy_eV_per_atom": 6.08, "band_gap_eV": 0.0, "states_at_fermi_level_per_eV_per_atom": 0.3, "unenhanced_sommerfeld_coefficient_mJ_per_K2_per_mol_of_atoms": 0.72, "density_g_per_cm3": 4.71, "volume_Å3_per_atom": 10.9, "magnetic_order": "ferromagnetic", "kind_of_order_is_decided_in_this_method": true, "net_moment_μB_per_formula_unit": 1.99, "dimensions_of_bonding": 3, "is_polar": false, "nearest_neighbours_Å": {"B–C": 1.46, "Fe–B": 2.17, "Sc–C": 2.22}, "neighbours": {"Sc": "5 C (1 at 2.22 and 4 at 2.37 Å), 4 B at 2.72 Å, 4 Fe at 3.20 Å and 8 Sc (4 at 3.33 and 4 at 3.34 Å)", "Fe": "4 B at 2.17 Å, 4 Fe at 2.36 Å and 4 Sc at 3.20 Å [FeB₄ tetrahedron, angles 101 to 114°]", "B": "1 C at 1.46 Å, 4 Fe at 2.17 Å and 4 Sc at 2.72 Å", "C": "1 B at 1.46 Å and 5 Sc (1 at 2.22 and 4 at 2.37 Å)"}, "lowest_mixture_of_other_formulas": [{"formula": "Sc2BC2", "space_group": "I4/mmm", "share_of_atoms": 0.625, "formation_energy_eV_per_atom": -0.705, "structure_is_from": "the Materials Project"}, {"formula": "Fe2B", "space_group": "I4/mcm", "share_of_atoms": 0.375, "formation_energy_eV_per_atom": -0.243, "structure_is_from": "the Materials Project"}], "energy_above_that_mixture_meV_per_atom": 77}, "structure": {"origin_choice": 2, "cell": {"a": 3.344, "c": 7.8}, "sites": [["Sc", "2c", 0.25, 0.25, 0.3498], ["Fe", "2a", 0.75, 0.25, 0], ["B", "2c", 0.25, 0.25, 0.8221], ["C", "2c", 0.25, 0.25, 0.6347]], "relaxed_in": "r²SCAN", "before_relaxation": {"source": "a calculated one from the Alexandria database", "space_group": "P4/nmm", "origin_choice": 2, "cell": {"a": 3.35, "c": 7.775}, "sites": [["Sc", "2c", 0.25, 0.25, 0.3491], ["Fe", "2a", 0.75, 0.25, 0], ["B", "2c", 0.25, 0.25, 0.8256], ["C", "2c", 0.25, 0.25, 0.6355]]}}, "notes_on_the_results": {"notes": ["Through its 5 C, Sc shares edges with 8 Sc, and corners with 4 Sc (Sc–C–Sc 174°). That count leaves out Fe and B.", "The formation energy is relative to hcp Sc (ferromagnetic in r²SCAN, unlike the real metal; the moments lower that metal by about 40 meV per Sc atom), ferromagnetic bcc Fe, α-rhombohedral B and graphite."]}, "run_times": {"relaxation_and_ground_state": ["The learned potential PET-OMat, first guess at the structure, which DFT may not use (8 atoms): 9 s on 4 vCPUs (AMD EPYC).", "r²SCAN single point, 14 runs: from 6 s (8 atoms, 384 k-points, light settings) to 62 s (16 atoms, 256 k-points, spin-polarised, light settings) on 4 vCPUs, summing to 3.6 min.", "r²SCAN single point, 10 runs (spin-polarised): from 9 s (16 atoms, 192 k-points, light settings) to 20 s (32 atoms, 128 k-points, light settings) on 16 vCPUs (AMD EPYC), summing to 2.4 min.", "r²SCAN relaxation, 6 runs (spin-polarised): from 7 s (8 atoms, 432 k-points, 7 steps) to 2.1 min (32 atoms, 108 k-points, 7 steps) on 16 vCPUs, summing to 3.4 min.", "r²SCAN single point (8 atoms, 294 k-points, spin-polarised, light settings): 27 s on 4 vCPUs (Intel Xeon).", "r²SCAN single point with band energies (8 atoms, 968 k-points, bands at 228 k-points, spin-polarised): 9 s on 16 vCPUs (AMD EPYC).", "Together these used 1.8 vCPU-hours."]}}